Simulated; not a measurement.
{"fragment": "SiCl3F", "formula": "SiCl3F", "face": "PtSi(011)", "about": "Part of a network of reactions for the thermal atomic layer deposition of PtSi on itself. The slab was cut from the crystal at rev-vdW-DF2's lattice (a = 5.657, b = 3.626, c = 5.967 Å), and is 8.2 Å thick, with its lowest 50% of atoms held and Si outermost. In rev-vdW-DF2 it had the lowest surface energy of 37 endings of 9 low-index faces that aren't polar, each in its smallest cell, at chemical potentials midway between those of the film's equilibria with its two neighbouring solids. In rev-vdW-DF2's tests of this slab with Cl, CO and an adatom, a finer k-mesh than the energies' moved an energy of adsorption by up to 0.02 eV (1.4%), and more held layers by 0.11 eV (9.7%), where the percentages are of those energies' mean size.", "method": "Plane-wave PAW DFT. rev-vdW-DF2 made the structures and vibrations, from starts that learned potentials proposed, and r²SCAN+rVV10, optB88-vdW and RPBE are single points on those structures. optB88-vdW is close kin to rev-vdW-DF2, so their agreement shows little, and RPBE has no dispersion, so it binds large fragments too weakly. A star marks what is adsorbed. Each fragment is alone in its cell on a clean face, where a film that grows is crowded and rough. Energies are electronic, with no zero-point energy unless they say so. The slab is Pt48Si48, with its lowest 48 atoms held, in a cell of 1.58 nm² by 27.5 Å, with a dipole correction. Its k-mesh is 2×2 shifted for structures and 2×2 shifted for energies, which are extrapolated from a Gaussian smearing of 0.2 eV. Each energy had a search for lower electronic states. rev-vdW-DF2's also tested for a magnet, and the other methods have spin only where it found one. Free molecules and solids were relaxed in rev-vdW-DF2 too, in cells and meshes of their own, and each method has one cutoff for them and the slab. Atoms count as bonded within 1.22 times the sum of their covalent radii plus 0.1 Å, and hollows of different stacking aren't told apart. Wavenumbers are with the slab held still, so by the reduced mass the stretch of a bond to one of its atoms is too low, by up to about half where that atom is much the lighter.", "search": "The learned potential PET-MAD relaxed 112 starts, which were made by bringing the free molecule down onto the face, so a form that lies behind a barrier isn't among them. It then tried 96 changes to the lowest. Another learned potential relaxed 144 more starts. DFT relaxed 5 of the proposed structures.", "known_errors": ["Against 9 binding energies of H, O and small molecules on Ru, Rh and Ir, derived from measurements, the mean absolute error was 0.33 eV (29% of the mean size) in rev-vdW-DF2, 0.49 (43%) in r²SCAN+rVV10, 0.33 (29%) in optB88-vdW and 0.29 (25%) in RPBE. In rev-vdW-DF2, all of them were too strong. RPBE's error is mostly that of NH₃ and two alkanes, which it binds too weakly or not at all. In rev-vdW-DF2, 7 differences between them of over 0.2 eV (0.61 on average) were 25% off, and 100% had the right sign. So rev-vdW-DF2 missed our pass mark (0.2 eV and 25%, with differences under 50% off and 85% right in sign). Trends between faces are barely tested. No measured case had a halogen, a precursor or a large ligand, or was on Mo or a compound.", "A random 75 early fragments were searched again, about three times as hard and from another seed. In rev-vdW-DF2 that found a state over 0.1 eV lower (3% of a mean formation energy) in 6 of them, by at most 0.8 eV. The larger ones among them had had about 50 to 65 starts on PET-MAD, where later ones have 112."], "adsorption_energy_eV": {"reaction": "SiCl3F(g) → SiCl3F*", "rev-vdW-DF2": -0.38, "r²SCAN+rVV10": -0.42, "optB88-vdW": -0.49, "RPBE": 0.23, "range": "0.72 eV, 189% of their mean size (0.11 eV without RPBE)", "signs": "differ, but only by RPBE's"}, "formation_energy_eV": {"reaction": "HF(g) + SiH4(g) + 3 HCl(g) → SiCl3F* + 4 H2(g)", "rev-vdW-DF2": -4.01, "r²SCAN+rVV10": -4.29, "optB88-vdW": -4.26, "RPBE": -2.98, "range": "1.31 eV, 34% of their mean size (0.28 eV without RPBE)", "signs": "agree"}, "desorption": {"about": "Whole, by detailed balance with an ideal gas, assuming that every collision sticks with no barrier, on 15 sites a nm². It may react sooner. The adsorbate's atoms vibrate harmonically on a rigid slab, with imaginary modes and those under 50 cm⁻¹ raised to that, which understates the entropy of what is loosely bound.", "°C": [200, 300, 400], "rev-vdW-DF2_zero_point_change_on_adsorbing_eV": 0.02, "free_energy_of_adsorption_at_10_Pa_eV": {"rev-vdW-DF2": [0.83, 1.07, 1.3], "r²SCAN+rVV10": [0.79, 1.02, 1.26], "optB88-vdW": [0.72, 0.95, 1.19]}, "log10_rate_constant_per_s": {"rev-vdW-DF2": [12.7, 13.2, 13.5], "r²SCAN+rVV10": [12.2, 12.8, 13.2], "optB88-vdW": [11.5, 12.2, 12.6], "range": [1.2, 1.0, 0.9]}, "unbound_at_this_structure_or_too_weakly_bound_for_a_rate_in": ["RPBE"]}, "in_rev-vdW-DF2": {"bonded": "no bond to the slab", "bonds_to_the_slab_Å": "none, and the nearest contact is 3.77 Å", "own_bonds_Å": {"F1–Si2": 1.59, "Si2–Cl3": 2.03, "Si2–Cl4": 2.03, "Si2–Cl5": 2.03}, "bader_charge_e": -0.04, "bader_charges_e": {"F1": -0.84, "Si2": 3.0, "Cl3": -0.73, "Cl4": -0.73, "Cl5": -0.73}, "work_function_eV": {"clean": 5.07, "with_it": 5.11}, "largest_move_of_a_slab_atom_Å": 0.01, "wavenumbers_cm-1": "8 18 22 33 35 36 153 154 219 261 261 435 597 598 897", "poses_and_their_eV_above_it_on_the_structures_mesh": [["no bond to the slab", 0.0], ["no bond to the slab", 0.05]], "structure_Å": "F1 0.00 0.00 5.14; Si2 0.27 -0.21 3.59; Cl3 -1.43 -0.93 2.73; Cl4 1.78 -1.54 3.37; Cl5 0.78 1.58 2.78"}, "run_times": ["a search for a fragment's poses with the learned potential PET-MAD (101 atoms): 784 s on 16 vCPUs (Intel Xeon).", "relaxations with a learned potential, and not DFT (101 atoms): 16 s on one shared H100.", "rev-vdW-DF2 relaxation of a slab, 6 runs (96 to 101 atoms): 43 to 1,210 s each on 16 vCPUs (AMD EPYC, Intel Xeon).", "rev-vdW-DF2 single point on a slab, with a search for lower electronic states, 3 runs (96 to 101 atoms): 36 to 480 s each on 16 vCPUs (AMD EPYC, Intel Xeon).", "r²SCAN+rVV10 single point on a slab, with a search for lower electronic states, 2 runs (96 to 101 atoms): 139 to 406 s each on 16 vCPUs (AMD EPYC, Intel Xeon).", "optB88-vdW single point on a slab, with a search for lower electronic states, 2 runs (96 to 101 atoms): 39 to 48 s each on 16 vCPUs (AMD EPYC).", "RPBE single point on a slab, with a search for lower electronic states, 2 runs (96 to 101 atoms): 25 to 77 s each on 16 vCPUs (AMD EPYC, Intel Xeon).", "rev-vdW-DF2 force constants of an adsorbate by finite differences in the DFT code (101 atoms): 656 s on 16 vCPUs (AMD EPYC)."]}